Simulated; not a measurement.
{"formula": "YCu2Ga3", "space_group": "C2/m", "property": "Bader charges", "method": {"name": "r²SCAN, with Bader's analysis of the density", "program": "our DFT code", "known_error": "In our tests on over 100 crystals, our DFT code's and VASP's mean charges of an element differed by 0.01 e in the median, and by about 0.3 e at most, in perchlorates, where our DFT code's match a calculation with all the electrons."}, "notes": ["Sites are numbered by element in the order of the structure's list, and are given only where an element's atoms differ by 0.05 e or more.", "A Bader charge is not an oxidation state: in a salt it's usually smaller, and in an alloy it also counts how the atoms share the space.", "Our own script averages the atoms' charges, and gives any maximum of the density on a bond between two like atoms of a non-metal or metalloid to those atoms.", "Electrons between the atoms, as in an electride, count as an atom's unless the density has a maximum there."], "structure": {"cell": {"a": 15.972, "b": 4.025, "c": 9.571, "beta": 104.38}, "sites": [["Y", "2a", 0, 0, 0], ["Y", "4i", 0.1536, 0, 0.705], ["Cu", "4i", 0.2061, 0, 0.0862], ["Cu", "4i", 0.3532, 0, 0.5462], ["Cu", "4i", 0.489, 0, 0.2354], ["Ga", "2d", 0, 0.5, 0.5], ["Ga", "4i", 0.051, 0, 0.3557], ["Ga", "4i", 0.2188, 0, 0.3628], ["Ga", "4i", 0.3538, 0, 0.0613], ["Ga", "4i", 0.3647, 0, 0.8088]], "relaxed_in": "r²SCAN", "starting_structure": "a calculated one from the Alexandria database"}, "values": {"mean_charges_e": {"Y": 1.7, "Cu": -0.52, "Ga": -0.22}, "charges_of_unlike_sites_e": {"Cu1": -0.42, "Cu2": -0.47, "Cu3": -0.67, "Ga1": -0.17, "Ga2": -0.13, "Ga3": -0.18, "Ga4": -0.38, "Ga5": -0.21}, "mean_basin_volumes_Å3": {"Y": 16.0, "Cu": 15.9, "Ga": 17.2}}, "ground_state": {"method": "r²SCAN", "program": "our DFT code", "energy_above_hull_meV_per_atom": 34, "magnetic_order": "none"}, "run_times": {"this_property": ["Our DFT code, r²SCAN single point with Bader charges (18 atoms, 384 k-points): 42 s on 16 vCPUs (AMD EPYC)."]}}